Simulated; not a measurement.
{"film": "amorphous In–Si oxide (In:Si = 14:1)", "defect": "an oxygen vacancy", "series": "Oxygen vacancies in amorphous In–Si oxide (In:Si = 14:1), from site to site", "method": "Plane-wave PAW DFT in our DFT code, at the one k-point (¼, ¼, ¼) and at the film's own fixed lattice. r²SCAN found the structures, with the middle of a smooth cutoff at 330 eV in the searches and then at 540 eV. HSE06, DD-PBE0 and HISS are single points at those structures, at 510 eV. DD-PBE0 has 1/ε∞ = 0.252 of exact exchange, by the film's calculated ε∞, and HISS is a double range-separated hybrid. An even number of electrons was relaxed without spin, and then tested for a lower magnetic state in r²SCAN, but in the hybrids only at saddles with a narrow gap. \"HSE06, relaxed\" is no single point, but has each structure converged again in HSE06. At each charge DFT relaxed starting structures about the site, and for a full shell that stayed there a learned potential proposed more. The lowest form at the site was taken, which needn't be the lowest in the cell. Where hops were searched, it then settled, step by step, into any lower minimum that it reaches with its electrons kept, either over less than 0.2 eV or, if that minimum is no hop away, by a way no higher than its lowest hop. Values are for the settled form unless they say otherwise. A vacancy lies at that O site of the perfect film which is left over when all O are matched to those by the least movement, so it can move while trapped electrons stay on some of the same metals. An ionised one often settles at another site, and its main level then includes that move. Annealing, which wasn't done, would let an ionised one find lower sites and the glass close up further about it, and so raise its levels. Where no other start held two electrons, some moved metals or an O by 1 to 3 Å to make room for them, and how fast such a form arises is unknown. A formation energy has the Fermi level at the conduction edge, counts O from ½O₂ and H from ½H₂ at rest, and has Kumagai and Oba's correction for a charge's images. A level (q/q′) is the Fermi level at which those charges tie. Levels are counted from the same method's conduction edge in the perfect cell, with its atoms at rest, so a negative one is in the gap and a positive one in the band. That edge is at Γ, from a 2×2×2 mesh. Electrons that spread over more than a quarter of the atoms are the band's, and give no value. Atoms' shares and charges, lengths and harmonic wavenumbers are r²SCAN's. A free energy adds the ideal gas and three modes for each atom that comes or goes, and no other change in the film's vibrations or edges. To see whether the glass itself had relaxed, each full shell's form was undone, with any missing O put back in the best of up to 25 holes. A form one hop away wasn't, and may include such a gain. It's the end of one of the lowest few hops, and others may end lower. A metal counts as bonded to O and to H within 2.65 and 2.45 Å for In and 2.15 and 1.95 Å for Si. A bond to O is broken or made if it passes that by 0.15 Å on both sides. Coordinates are in Å from the O, the vacant site, the H or the middle of two H.", "film's_making": "The film is modelled by 6 cubic and periodic cells of 152 atoms, with no surface and no hydrogen of their own. They're fully oxidised (In at +3, Si at +4), so no cation dopes them, and they have no carriers. A learned potential cooled each from a melt, at 30 K/ps from 1,900 to 700 K, at no pressure. Its cations began mixed at random, and cells so small can't show whether they would separate. 1 more of this film's cells was dropped for beginning to crystallise. r²SCAN relaxed the cells to zero pressure, though a cube keeps a shear stress, mostly of 1 to 2 GPa, and aged them: it put a vacancy (neutral, and +2) or a proton at each O, or a hydride beside each metal atom, relaxed, undid that and relaxed again, and kept forms that were over 0.04 eV lower with no O–O or metal–metal bond. A wider search can still find lower ones. A sputtered or ALD film isn't made so, and its structure may differ.", "known_errors": "A random sample of defects was repeated, across some tens of amorphous oxides of In or Sn with various other cations. At the same structures, 34 r²SCAN levels differed in VASP by 0.03 eV, and 70 formation energies by 0.05 (root mean squares; 2 and 4% of the gap). From each method's conduction edge, 136 levels lay on average 0.53 eV higher in r²SCAN than in the RPA with G₀W₀'s edge, and 0.38 higher in HSE06 (20 and 14% of G₀W₀'s gap). DD-PBE0's and HISS's differed from the RPA's by 2 and 4% of it (root mean squares), though their gaps are 19 and 23% wider. None of those was a one-electron level, or that of a hydroxyl's own search. The following tests are of the same methods in amorphous In–Ga–Zn oxides, and not in this film. At 34 sites r²SCAN's search was repeated with twice the effort and another seed. Of their 60 forms, 49 kept their energy within 0.05 eV. Seven came out lower, by up to 0.4 eV (about 30% of r²SCAN's gap), and four higher, by up to 0.75. Forms in five compositions were relaxed again in cells eight times as large, in r²SCAN at the lower cutoff and with no new search. Some bare vacancies then gave their electrons to the band, and fell by 0.4 to 1.5 eV (30% of r²SCAN's gap or more), so the small cell can hold forms that a film wouldn't. They were all three neutral ones whose filled level lay within 0.3 eV of the conduction edge, three of 13 from there to 0.7, and seven of nine at +1 within 0.6, but none of 13 deeper forms. With electrons kept at the defect, 39 levels moved by 0.05 eV (root mean square; 4% of that gap), and 81 formation energies by 0.06, but 20 others, in which more than five atoms move over 0.5 Å, by 0.18 (15%). Where the ionised vacancy barely stays at its site, how far it settles depends on the search. ", "lab_check": "Nothing that this method gives for defects in this film has been checked against measurements. Against six measured amorphous oxides with Sn or Mg, HSE06's gaps were on average 31% too narrow, and HISS's and DD-PBE0's 12 and 15% off (root mean squares). What follows is of the same method in oxides of In, Ga and Zn alone. We found no measured thermodynamic level or formation energy of this defect in an amorphous film, so those and their trends with composition are unchecked. In crystalline ZnO, each method makes the vacancy deep, with no stable +1 charge, as is observed. Its filled level's depth there was 32% (1.0 eV) less than its absorption peak's energy in HSE06, which misses our bar of 0.8 eV, and 9 to 11% less in DD-PBE0 and HISS. With no bar set, 53 neutral vacancies' filled levels in amorphous InGaZnO₄ were compared with the mean optical depths of states in two sorts of transistor, which were put down to vacancies only by comparison with DFT. On average HSE06's were 17 and 31% too shallow, DD-PBE0's 36 and 13% too deep, and HISS's within 15%. HSE06's gap of amorphous InGaZnO₄ is 21% under measured ones, and DD-PBE0's and HISS's are 8 to 9% over.", "cell": {"atoms": "In56 Si4 O92", "side_Å": 12.56, "film's_density_g/cm³": 6.66}, "site": "cell 1, site 150 (In4), an O that was chosen at random, apart from its cell's others", "that_O_in_the_perfect_film": {"its_metals_(and_how_many_O_each_has)": "In at 2.06 Å (5 O), In at 2.20 Å (5 O), In at 2.21 Å (6 O), In at 2.54 Å (6 O)", "Bader_charge_e": -1.27, "electron's_potential_energy_over_the_mean_at_O_eV": 0.2, "atoms_within_3.5_Å_xyz": "O 0.00 0.00 0.00; In -1.45 -1.13 0.93; In 0.01 0.56 -2.12; In 0.44 2.03 0.74; In 2.44 -0.69 0.02; O 1.97 -0.33 -1.99; O 2.44 1.31 0.57; O -0.36 2.49 -1.32; O 1.75 -1.22 1.92; O -2.80 0.60 0.92; O -1.07 -1.08 -2.86; O -0.67 -3.19 1.12"}, "cell's_gap_eV": {"r²SCAN": 1.06, "HSE06": 2.05, "DD-PBE0": 2.76, "HISS": 3.02, "HSE06, relaxed": 2.12}, "calculated_static_permittivity_in_the_correction": 15.2, "charges": [{"charge": "+2", "starting_structures": "25, of which 20 went to another place or bonding", "has_settled_at_another_O_site": {"its_metals_(and_how_many_O_each_has)": "In at 2.04 Å (5 O), In at 2.09 Å (5 O), In at 2.20 Å (5 O)", "Bader_charge_e": -1.26, "electron's_potential_energy_over_the_mean_at_O_eV": 0.23}, "from_the_chosen_site_Å": 3.01, "film's_change": {"furthest_move": "O by 2.19 Å", "move_over_0.5_Å": "3 O", "bonds_broken": "5 In–O", "bonds_made": "4 In–O"}, "atoms_within_3.5_Å_xyz": "O -1.32 1.42 0.48; In -0.76 1.24 -1.49; In -1.11 -0.15 1.83; O 1.97 -0.15 -0.92; O 0.55 -1.50 1.78; In 1.58 -1.87 0.05; O -0.26 -2.57 -0.93; O -2.05 -0.72 -1.78; Si -1.79 -2.05 -0.80; O -2.25 -1.64 0.68; O 1.63 2.54 0.88; O 0.16 0.55 3.39", "formation_energy_eV": {"r²SCAN": 1.74, "HSE06": 1.85, "DD-PBE0": 2.49, "HISS": 3.02, "HSE06, relaxed": 1.87}, "of_which_the_images'_correction_in_r²SCAN_eV": 0.35, "formation_energy_at_the_chosen_site,_before_it_settles_eV": {"r²SCAN": 2.42, "HSE06": 2.52, "DD-PBE0": 3.16, "HISS": 3.7, "HSE06, relaxed": 2.55}}, {"charge": "+1", "starting_structures": "3, of which 3 gave electrons to the conduction band", "no_form": "r²SCAN found none here, and the hybrids weren't tried."}, {"charge": "0", "starting_structures": "32, of which 5 gave electrons to the conduction band", "trapped_electrons": {"of_the_highest_filled_level": "In with 4 O has 17% (and gains 0.50 e), In with 4 O has 4% (and gains 0.13 e)", "closest_of_those_metals": "In–In at 3.82 Å, against 3.79 in the perfect film"}, "film's_change": {"furthest_move": "O by 0.51 Å", "move_over_0.5_Å": "1 O", "bonds_broken": "1 In–O"}, "atoms_within_3.5_Å_xyz": "In -1.35 -1.11 0.96; In 0.01 0.56 -2.19; In 0.43 2.25 0.85; O -0.54 2.25 -1.11; O 2.21 1.25 0.52; O 1.59 -1.15 1.76; O 1.79 -0.51 -1.89; In 2.71 -0.68 -0.01; O -2.62 0.69 0.97; O -1.09 -1.07 -2.85; O -0.64 -3.19 1.12", "trapped_electrons'_Kohn–Sham_level_eV": {"r²SCAN": 0.29, "HSE06": 0.1, "DD-PBE0": -0.46, "HISS": -0.01, "HSE06, relaxed": -0.3}, "formation_energy_eV": {"r²SCAN": 3.25, "HSE06": 3.14, "DD-PBE0": 3.23, "HISS": 3.89, "HSE06, relaxed": 3.08}}], "level_(+2/0)_from_the_conduction_edge_eV": {"r²SCAN": 0.75, "HSE06": 0.64, "DD-PBE0": 0.37, "HISS": 0.43, "HSE06, relaxed": 0.6}, "stable_charge_at_the_conduction_edge,_before_any_hop": {"r²SCAN": "+2", "HSE06": "+2", "DD-PBE0": "+2", "HISS": "+2", "HSE06, relaxed": "+2"}, "those_methods_agree_on_it": true, "levels_with_every_charge_at_the_chosen_site_eV": {"(+2/0)": {"r²SCAN": 0.42, "HSE06": 0.31, "DD-PBE0": 0.04, "HISS": 0.09, "HSE06, relaxed": 0.27}}, "notes": ["At charge 0, in r²SCAN, HSE06, HISS and relaxed HSE06, the highest filled level lies over the conduction edge or within 0.3 eV of it, so in a larger cell the band may take its electrons.", "At charge 0, r²SCAN's search found a way under 0.2 eV high on which it gives electrons to the conduction band.", "At charge +2, a plain relaxation, as the O left it, took the vacancy to another site, and lower than its form at the chosen site settled, so it settled from there instead."], "note_on_the_runs": "A run of rough relaxations has up to four, with the time of all and the steps of the longest.", "run_times": ["rough r²SCAN relaxations of a search, in our DFT code, 30 runs (151 to 152 atoms): 55 to 1,255 s each on 4 vCPUs (AMD EPYC, AMD EPYC 9755, Intel Xeon).", "relaxations with a learned potential, and not DFT, 2 runs (151 atoms): 8 s each on one shared H100.", "r²SCAN relaxation and single point, in our DFT code, 4 runs (151 to 152 atoms): 135 to 895 s each on 8 vCPUs (AMD EPYC, AMD EPYC 9755, Intel Xeon).", "single points in HSE06, DD-PBE0, HISS, with the search for lower states, in our DFT code, 3 runs (151 to 152 atoms): 34 to 41 s each on one H100.", "HSE06 relaxation and single point, in our DFT code, 3 runs (151 to 152 atoms): 19 to 23 s each on one H100.", "single points in HSE06, DD-PBE0, HISS, with the search for lower states, in our DFT code (151 atoms): 1,059 s on 16 vCPUs (AMD EPYC 9755).", "HSE06 relaxation and single point, in our DFT code (151 atoms): 604 s on 16 vCPUs (Intel Xeon 6975P-C).", "the molecule O₂ in each method, in our DFT code (2 atoms): 72 s on one H200.", "r²SCAN force constants by finite differences, in our DFT code (152 atoms): 147 s on 8 vCPUs (AMD EPYC).", "single points in r²SCAN, HSE06, DD-PBE0, HISS, with the search for lower states, in our DFT code (152 atoms): 98 s on one H100.", "single points in HSE06, with the search for lower states, in our DFT code (152 atoms): 32 s on one H100."]}